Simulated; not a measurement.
{"formula": "Cs2Hg3I8", "space_group": "Cm", "property": "relaxed structure and ground state", "method": {"name": "PBE+D3", "program": "dft", "in_general": "The crystal is relaxed with density functional theory in a plane-wave PAW code, using PBE+D3, with spin. That is PBE, a GGA functional, with the D3(BJ) correction for dispersion forces. DFT starts from a learned potential's guess (PET-MAD or PET-OMat) where that lies near the starting structure, and from the starting structure too where the guess goes far. A few collinear magnetic orders are tried wherever a moment survives, and the relaxation keeps the starting symmetry unless such an order lowers it. All this is at 0 K, for perfectly ordered crystals, without zero-point energy, spin–orbit coupling or a Hubbard U.", "caveats": ["Spin–orbit coupling, which is left out, may narrow this gap. In our tests on 207 iodides, pooled over methods from PBE and r²SCAN to hybrids and G₀W₀, it took 0.2 eV off the gap in the median, and up to 0.5."]}, "values": {"volume_Å3_per_atom": 44.74, "density_g_per_cm3": 5.38, "formation_energy_eV_per_atom": -0.693, "band_gap_eV": 1.63, "least_direct_gap_eV": 1.63, "magnetic_order": "none"}, "structure": {"cell": {"a": 7.367, "b": 21.931, "c": 7.662, "beta": 110.02}, "sites": [["Cs", "4b", 0, 0.1287, 0], ["Hg", "2a", 0.2443, 0, 0.5642], ["Hg", "4b", 0.3801, 0.1946, 0.6437], ["I", "2a", 0.3381, 0, 0.9427], ["I", "2a", 0.887, 0, 0.2923], ["I", "4b", 0.0122, 0.3053, 1.0257], ["I", "4b", 0.4619, 0.3091, 0.4966], ["I", "4b", 0.4901, 0.0948, 0.4713]], "relaxed_in": "PBE+D3", "starting_structure": "a calculated one from the Materials Project", "before_relaxation": {"space_group": "Cm", "cell": {"a": 7.494, "b": 22.362, "c": 7.89, "beta": 109.2}, "sites": [["Cs", "4b", 0, 0.1328, 0], ["Hg", "2a", 0.2146, 0, 0.5385], ["Hg", "4b", 0.3611, 0.1924, 0.6295], ["I", "2a", 0.3013, 0, 0.9017], ["I", "2a", 0.8767, 0, 0.2675], ["I", "4b", 0.0023, 0.3075, 0.9974], ["I", "4b", 0.451, 0.306, 0.4931], ["I", "4b", 0.4538, 0.0957, 0.4472]]}}, "notes_on_the_results": {"notes": ["Relaxed Cs₂Hg₃I₈: space group Cm, 13 atoms in the primitive cell, 44.74 Å³ per atom, 5.38 g/cm³", "Neighbours: Cs has 9 I at 3.87 to 4.54 Å. Hg1 has 4 I (2 at 2.74 and 2 at 3.00 Å) [HgI₄, with angles of 88, 107, 109 and 129°]. Hg2 has 4 I (1 at 2.75, 1 at 2.82 and 2 at 2.90 Å) [HgI₄ tetrahedron, angles 102 to 116°]. I1 and I2 have 1 Hg at 2.74 Å and 2 Cs at 3.87 to 3.89 Å. I3 has 1 Hg at 2.75 Å and 3 Cs (1 at 3.88, 1 at 3.94 and 1 at 3.98 Å). I4 and I5 have 2 Hg at 2.82 to 3.00 Å (98 to 99° apart) and 2 Cs at 4.01 to 4.54 Å.", "Formation energy: −0.693 eV per atom, from bcc Cs (space group Im-3m), bcc Hg (space group Im-3m; PBE+D3 puts this form 10 meV per atom lower than α-Hg) and solid I₂ (space group Cmce).", "Magnetism: no moments survive from a start with parallel spins.", "Band gap (PBE+D3): 1.63 eV, direct, at Γ. Spin–orbit coupling, which is left out, may narrow this gap. In our tests on 207 iodides, pooled over methods from PBE and r²SCAN to hybrids and G₀W₀, it took 0.2 eV off the gap in the median, and up to 0.5."]}, "run_times": {"this_calculation": ["PBE+D3 single point (13 atoms, 15 k-points, spin-polarised): 29 s on 4 vCPUs (AMD EPYC).", "PBE+D3 relaxation (13 atoms, 15 k-points, 7 steps): 46 s on 4 vCPUs (AMD EPYC).", "PBE+D3 relaxation (13 atoms, 75 k-points, 2 steps): 16 s on 16 vCPUs (AMD EPYC).", "PBE+D3 single point with band energies (13 atoms, 20 k-points, bands at 53 k-points): 14 s on 16 vCPUs (AMD EPYC).", "PBE+D3 single point with band energies (13 atoms, 20 k-points, bands at 11 k-points): 22 s on 4 vCPUs (AMD EPYC).", "s-dftd3, D3 dispersion energies at several volumes (13 atoms): 1 s on 4 vCPUs (AMD EPYC).", "Together these used 15 vCPU-minutes."]}}